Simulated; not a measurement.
{"formula": "YRuPdGe2", "space_group": "I-4m2", "property": "optical response and colour of a metal", "method": {"name": "r²SCAN", "program": "dft", "known_error": "In our tests on 21 metals, its reflectance near 633 nm missed the measured one by 4 percentage points in the median, but by 19 to 28 in copper, TiN and AuAl₂, and in an earlier test by 38 in VN."}, "notes": ["The spectrum is that of independent particles, without local fields or spin–orbit coupling. The free electrons' damping isn't calculated, but taken as 0.1 eV. The transitions between bands are smeared by 0.1 eV, and their lifetimes, which would smooth peaks and dips, are left out.", "A reflectance is a flat surface's at normal incidence, and the colour is that of its mirror reflection in daylight. They and ε are means over polarisations. The film is free-standing and has that mean ε, and the sunlight is AM1.5G. The sphere is far smaller than the wavelength, and a value for a range is a mean over photon energy. The dip is the lowest clear local minimum from 390 to 750 nm, and its place is only rough.", "The lowest plasmon is taken as the first energy at which ε₁ rises through zero with an ε₂ under 2, or under 5 if that zero is sharp. The strongest peak of energy loss can lie far higher. Over 8 eV ε₁ often grazes zero, so the plasmon can be many eV wide, and another zero could have counted. Its energy hasn't been tested against measurement."], "values": {"unscreened_plasma_energy_of_free_electrons_eV": 3.97, "least_unscreened_plasma_energy_over_polarisations_eV": 3.37, "polarisation_of_plasmon_and_onset": "along c", "lowest_plasmon_eV": 15.22, "interband_onset_eV": null, "reflectance_percent": {"450 nm": 39, "550 nm": 43, "633 nm": 58, "650 nm": 60}, "permittivity_at_633_nm": {"ε1": -6.3, "ε2": 15}, "dip_in_reflectance": {"wavelength_nm": 430, "reflectance_percent": 38}, "interband_ε2": {"0.5 eV": 49, "0.75 eV": 29, "1 eV": 33, "1.25 eV": 25, "1.5 eV": 21, "2 eV": 14, "3 eV": 11, "5 eV": 8.9}, "plasmonic_quality_−ε1/ε2_at_633_nm": 0.42, "colour_CIELAB": {"L*": 74, "a*": 7, "b*": 8, "C*": 10}, "sunlight_absorbed_by_an_opaque_piece_percent": 45, "daylight_through_a_10_nm_film_percent": 36, "width_of_hyperbolic_range_eV": 0.0, "absorption_of_a_small_sphere_in_water_um2_per_um3": {"400 to 700 nm": 19, "700 to 1350 nm": 5.4}, "mean_interband_ε2_from_800_to_2500_nm": 30}, "structure": {"cell": {"a": 4.119, "c": 10.424}, "sites": [["Y", "2a", 0, 0, 0], ["Ru", "2c", 0, 0.5, 0.25], ["Pd", "2d", 0, 0.5, 0.75], ["Ge", "4e", 0, 0, 0.3795]], "relaxed_in": "r²SCAN", "starting_structure": "a calculated one from the Alexandria database"}, "ground_state": {"method": "r²SCAN", "program": "dft", "energy_above_hull_meV_per_atom": 23, "magnetic_order": "none"}, "notes_on_the_results": {"notes": ["The free electrons' plasma energy is 3.97 eV (3.4 across c and 5.0 along c). The plasmon is given for light polarised along c, where the crystal conducts best. That polarisation's ε₁ first rises through zero at 2.15 eV, but with an ε₂ of 7.6 that is too damped to count as a plasmon. The lowest zero that is sharp, or has little loss, is the plasmon at 15.22 eV.", "For light polarised along c, the ε₂ of the transitions between bands is already over 1 at 0.3 eV, the lowest energy that is looked at, so no onset is given. A clear window, in which it stays under 1 just above the plasmon, is looked for only where the plasmon lies under 5 eV.", "At 633 nm, depending on the polarisation, it reflects 61% across c and 52% along c, a contrast of 10 points by the unrounded values.", "The absorption of a small sphere of it in water has no strong, clear peak between 0.5 and 5 eV, but rises to 47 μm² per μm³ by 5 eV. The sphere's plasmon needs ε₁ near −3.5 and a small ε₂.", "From 0.61 eV to 1.74 eV, ε₁ is negative for one polarisation and positive for another, and that is the widest of several such stretches. But to count as hyperbolic it has to be larger in size than ε₂ in both, and no such range is 0.05 eV wide. Within that stretch it comes nearest at 0.83 eV, where ε is 19 + 29i across c and −43 + 38i along c."]}, "run_times": {"this_property": ["r²SCAN single point with independent-particle optics (5 atoms, 864 k-points, 79 bands, k·p interpolation between the k-points): 48 s on 4 vCPUs (AMD EPYC)."]}}